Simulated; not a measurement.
{"material": "amorphous Ta₀.₆La₀.₄O₂.₁ on Si", "family": "amorphous insulators on silicon, germanium and other cubic channels", "design": {"channel": "Si", "host": "Ta", "guest": "La", "share": 0.4, "nitrogen": 0}, "what": "one periodic stack of amorphous Ta₀.₆La₀.₄O₂.₁ and Si(001), with two interfaces", "formula": "La14Ta20O87Si88", "method": "A stack is periodic, with two abrupt interfaces on Si(001), and has no native oxide, interlayer, hydrogen or fixed charge. The insulator has just enough extra anions to take the electrons of the faces' cut bonds. The insulator was melted and quenched between the faces by the learned potential PET-MAD, with every mass set to 25 u, under restraints that keep the channel whole, its back bonds free of anions, the anions apart and the film unpolarised. Then r²SCAN relaxed it for up to about eight steps at one k-point, with the channel's inner planes held, and lined up the two sides by the potentials at their atoms. The insulator's edges are medians over 6 cells of the glass alone, which PET-MAD quenched and r²SCAN relaxed. They are from PBE0 with 1/ε∞ of exact exchange, in one snapshot of PET-MAD's zero-point and 300 K vibrations. The channel's edges are HSE06's at r²SCAN's lattice, with the valence edge raised as spin–orbit coupling raises r²SCAN's. The code is our DFT code, but for the channel's lattice and spin–orbit shift and the glass's ε∞, which are VASP's.", "check_against_measurements": {"summary": "This method failed its check, against internal photoemission from one group on 12 channels and photoemission from seven groups on silicon. Between channels, a change in the insulator's conduction edge over the channel's valence edge was 0.68 eV off (root mean square), where 0.5 was allowed and predicting no change gives 0.70. A change of insulator was 0.69 eV off for electrons, against 0.64, and 0.87 for holes, against 0.92. Without silica, both were about twice as far off as predicting no change. Against internal photoemission, the conduction edges of insulators other than silica lay 0.5 eV too low on silicon, on average, and 0.5 eV too high on germanium. Barriers for holes were 0.7 eV too high on average, and Al₂O₃'s and HfO₂'s on silicon 0.9 to 2.3 eV too high. Nine of the alloy channels weren't compared, SiGe among them. The channel's gap, which the barrier for electrons subtracts, is unchecked, as are the density, the permittivity and the bonds.", "properties": {}}, "caveats": ["The potential feels no long-range field, and it sets where the ions near the interface end up, and so the interface's dipole. Melting eight pairs again in r²SCAN moved their mean barriers by up to 0.7 eV, and the standard errors leave that out.", "A stack has a gap if r²SCAN gives it over 0.3 eV at its one k-point. The others are averaged in, and the mean is unsound if they are the majority.", "By our own rule, a cell is partly crystallised if its cations' strongest Bragg peak is over half a perfect crystal's. Glassy ones have 0.15 to 0.4 of it, and some lie between.", "The hybrid's gaps of these glasses can miss those of real films by about 2 eV either way. Silica's is 9.9 eV against a measured 8.9 (Afanas'ev and Stesmans, 2000)."], "against_photoemission": "This very pair wasn't compared. In the check's Ta₂O₅ on Si, the barrier for holes is 0.53 eV above one group's measured value. This design may miss by another amount.", "this_stack": {"electron_barrier_ev": 0.666, "hole_barrier_ev": 4.082, "r2scan_gap_at_one_k_point_ev": 0.73}, "mean_of_all_stacks": {"electron_barrier_ev": 1.12, "hole_barrier_ev": 3.628, "percent_with_a_gap": 90.0}, "partly_crystallised": false, "strongest_bragg_peak_of_the_cations": 0.236, "mean_atom_of_the_channel_faces": {"bonds_to_insulator_anions": 2.0, "bonds_to_insulator_cations": 0.0, "bonds_along_the_face": 0.0, "share_with_under_four_bonds": 0.0}, "largest_force_left_ev_angstrom": 0.448, "quench_ps": 13.8, "structure_from_learned_potential": {"lattice_angstrom": [[10.88, 0.0, 0.0], [0.0, 10.88, 0.0], [0.0, 0.0, 32.087]], "sites_fractional": [["Si", 0.0173, 0.019, 0.4327], ["Si", 0.2337, 0.2179, 0.4283], ["Si", 0.9738, 0.4774, 0.4282], ["Si", 0.2774, 0.7732, 0.4248], ["Si", 0.4819, 0.9756, 0.419], ["Si", 0.7616, 0.2752, 0.4261], ["Si", 0.5192, 0.533, 0.4202], ["Si", 0.7252, 0.7352, 0.4266], ["Si", 0.1246, 0.3708, 0.387], ["Si", 0.3708, 0.1221, 0.3812], ["Si", 0.1228, 0.8781, 0.3862], ["Si", 0.374, 0.6327, 0.3792], ["Si", 0.6243, 0.3797, 0.3817], ["Si", 0.8753, 0.1257, 0.3868], ["Si", 0.6275, 0.8713, 0.3797], ["Si", 0.8735, 0.6251, 0.3852], ["Si", 0.0002, 0.2489, 0.3415], ["Si", 0.2454, 0.997, 0.3395], ["Si", 0.9999, 0.7508, 0.3421], ["Si", 0.247, 0.4969, 0.3412], ["Si", 0.4987, 0.2507, 0.3402], ["Si", 0.754, 0.003, 0.3408], ["Si", 0.5013, 0.7511, 0.337], ["Si", 0.7514, 0.5031, 0.3395], ["Si", 0.125, 0.125, 0.2967], ["Si", 0.375, 0.375, 0.2967], ["Si", 0.125, 0.625, 0.2967], ["Si", 0.375, 0.875, 0.2967], ["Si", 0.625, 0.125, 0.2967], ["Si", 0.875, 0.375, 0.2967], ["Si", 0.625, 0.625, 0.2967], ["Si", 0.875, 0.875, 0.2967], ["Si", 0.0, 0.0, 0.2543], ["Si", 0.25, 0.25, 0.2543], ["Si", 0.0, 0.5, 0.2543], ["Si", 0.25, 0.75, 0.2543], ["Si", 0.5, 0.0, 0.2543], ["Si", 0.75, 0.25, 0.2543], ["Si", 0.5, 0.5, 0.2543], ["Si", 0.75, 0.75, 0.2543], ["Si", 0.125, 0.375, 0.2119], ["Si", 0.375, 0.125, 0.2119], ["Si", 0.125, 0.875, 0.2119], ["Si", 0.375, 0.625, 0.2119], ["Si", 0.625, 0.375, 0.2119], ["Si", 0.875, 0.125, 0.2119], ["Si", 0.625, 0.875, 0.2119], ["Si", 0.875, 0.625, 0.2119], ["Si", 0.0, 0.25, 0.1695], ["Si", 0.25, 0.0, 0.1695], ["Si", 0.0, 0.75, 0.1695], ["Si", 0.25, 0.5, 0.1695], ["Si", 0.5, 0.25, 0.1695], ["Si", 0.75, 0.0, 0.1695], ["Si", 0.5, 0.75, 0.1695], ["Si", 0.75, 0.5, 0.1695], ["Si", 0.125, 0.125, 0.1271], ["Si", 0.375, 0.375, 0.1271], ["Si", 0.125, 0.625, 0.1271], ["Si", 0.375, 0.875, 0.1271], ["Si", 0.625, 0.125, 0.1271], ["Si", 0.875, 0.375, 0.1271], ["Si", 0.625, 0.625, 0.1271], ["Si", 0.875, 0.875, 0.1271], ["Si", 0.9988, 0.998, 0.0853], ["Si", 0.2526, 0.2492, 0.0829], ["Si", 0.005, 0.4937, 0.0824], ["Si", 0.2572, 0.7455, 0.0858], ["Si", 0.4997, 0.9955, 0.0856], ["Si", 0.7527, 0.2495, 0.0834], ["Si", 0.5024, 0.4952, 0.0843], ["Si", 0.7532, 0.7475, 0.0833], ["Si", 0.133, 0.3717, 0.0367], ["Si", 0.3763, 0.1152, 0.0423], ["Si", 0.1275, 0.8687, 0.0466], ["Si", 0.3801, 0.6205, 0.0422], ["Si", 0.6227, 0.3692, 0.04], ["Si", 0.8765, 0.1206, 0.0411], ["Si", 0.6191, 0.8703, 0.0423], ["Si", 0.8811, 0.6206, 0.04], ["Si", 0.0276, 0.2153, 0.9981], ["Si", 0.2321, 0.0021, 0.0025], ["Si", 0.0348, 0.7292, 0.0008], ["Si", 0.2448, 0.5219, 0.9958], ["Si", 0.5202, 0.2146, 1.0], ["Si", 0.7281, 0.0107, 0.0018], ["Si", 0.5209, 0.7216, 0.9975], ["Si", 0.7342, 0.5115, 0.9994], ["O", 0.3829, 0.8761, 0.4376], ["Ta", 0.8483, 0.8747, 0.5173], ["O", 0.7847, 0.123, 0.7912], ["O", 0.772, 0.9344, 0.9623], ["O", 0.1908, 0.3228, 0.7633], ["O", 0.6141, 0.1088, 0.7365], ["O", 0.1513, 0.9308, 0.8194], ["O", 0.7576, 0.0565, 0.5263], ["O", 0.2425, 0.4369, 0.5255], ["O", 0.6293, 0.8493, 0.7149], ["O", 0.7798, 0.6329, 0.7565], ["O", 0.7207, 0.0387, 0.6674], ["O", 0.0051, 0.2057, 0.8273], ["La", 0.1327, 0.8972, 0.9077], ["O", 0.9471, 0.7889, 0.8739], ["Ta", 0.8502, 0.2736, 0.8149], ["O", 0.0543, 0.7194, 0.6053], ["O", 0.6905, 0.2324, 0.468], ["Ta", 0.4824, 0.6065, 0.649], ["O", 0.9019, 0.2656, 0.6257], ["O", 0.4338, 0.0234, 0.8216], ["O", 0.0725, 0.5346, 0.734], ["O", 0.8685, 0.9158, 0.7482], ["O", 0.316, 0.4998, 0.9524], ["Ta", 0.1671, 0.4918, 0.7788], ["Ta", 0.2699, 0.2407, 0.713], ["Ta", 0.658, 0.8665, 0.6599], ["O", 0.3385, 0.4409, 0.8111], ["O", 0.6426, 0.5876, 0.8918], ["O", 0.4162, 0.2027, 0.7754], ["O", 0.1637, 0.3004, 0.6753], ["La", 0.3082, 0.9423, 0.688], ["La", 0.2369, 0.1365, 0.8166], ["O", 0.6265, 0.121, 0.8546], ["La", 0.8398, 0.6556, 0.5979], ["O", 0.1343, 0.6226, 0.988], ["O", 0.9442, 0.7393, 0.5303], ["Ta", 0.5092, 0.1959, 0.8989], ["O", 0.889, 0.1665, 0.7124], ["La", 0.859, 0.9177, 0.824], ["O", 0.0223, 0.5338, 0.4708], ["Ta", 0.4581, 0.3799, 0.7773], ["O", 0.4482, 0.6555, 0.7021], ["La", 0.792, 0.7561, 0.9301], ["O", 0.5607, 0.528, 0.7805], ["O", 0.8975, 0.5656, 0.6617], ["O", 0.9574, 0.9619, 0.4749], ["Ta", 0.7293, 0.4762, 0.7656], ["O", 0.4852, 0.0158, 0.9064], ["Ta", 0.7471, 0.4556, 0.893], ["O", 0.9671, 0.9593, 0.5664], ["Ta", 0.9929, 0.1805, 0.8941], ["O", 0.6895, 0.406, 0.7146], ["O", 0.9282, 0.0283, 0.891], ["Ta", 0.1865, 0.8088, 0.7782], ["O", 0.3747, 0.6816, 0.6152], ["O", 0.1745, 0.679, 0.8806], ["O", 0.6163, 0.2987, 0.7937], ["O", 0.9969, 0.7934, 0.957], ["La", 0.8274, 0.1081, 0.6], ["O", 0.6337, 0.1216, 0.9876], ["O", 0.7285, 0.8306, 0.5587], ["O", 0.2623, 0.9287, 0.9603], ["Ta", 0.5695, 0.1148, 0.7961], ["La", 0.4616, 0.8412, 0.5658], ["O", 0.5253, 0.2733, 0.5287], ["La", 0.1355, 0.6264, 0.5185], ["O", 0.8249, 0.8208, 0.6508], ["O", 0.8804, 0.364, 0.7664], ["O", 0.7786, 0.4636, 0.9533], ["O", 0.5063, 0.0261, 0.5434], ["O", 0.3175, 0.2602, 0.4689], ["Ta", 0.106, 0.8715, 0.5883], ["O", 0.551, 0.0305, 0.4603], ["O", 0.643, 0.6299, 0.988], ["Ta", 0.5882, 0.386, 0.5772], ["O", 0.2383, 0.837, 0.5536], ["Ta", 0.7837, 0.0503, 0.727], ["O", 0.3866, 0.2422, 0.8658], ["O", 0.9845, 0.2429, 0.9495], ["O", 0.727, 0.4724, 0.572], ["O", 0.4605, 0.2431, 0.9543], ["O", 0.1695, 0.9504, 0.6345], ["La", 0.9381, 0.7129, 0.7092], ["O", 0.6213, 0.6303, 0.4388], ["O", 0.6265, 0.6922, 0.6353], ["O", 0.8552, 0.293, 0.8771], ["O", 0.8681, 0.3741, 0.4392], ["La", 0.5152, 0.7453, 0.7694], ["O", 0.9055, 0.5565, 0.8884], ["La", 0.4121, 0.6079, 0.9013], ["O", 0.6184, 0.3365, 0.8964], ["O", 0.4706, 0.4868, 0.549], ["O", 0.1547, 0.1289, 0.8883], ["O", 0.5062, 0.9124, 0.6342], ["O", 0.0667, 0.4836, 0.8254], ["Ta", 0.3874, 0.3861, 0.5049], ["O", 0.5192, 0.4369, 0.6329], ["O", 0.1274, 0.1199, 0.4442], ["O", 0.7694, 0.4414, 0.8279], ["Ta", 0.0269, 0.6406, 0.8557], ["O", 0.2604, 0.6461, 0.7837], ["O", 0.344, 0.8656, 0.7593], ["Ta", 0.6074, 0.1164, 0.5067], ["O", 0.1287, 0.1067, 0.9899], ["O", 0.2123, 0.0908, 0.7335], ["La", 0.9562, 0.3678, 0.6824], ["O", 0.0269, 0.7212, 0.8007], ["O", 0.6307, 0.9349, 0.8007], ["La", 0.5786, 0.2488, 0.675], ["O", 0.2385, 0.7105, 0.4677], ["O", 0.1245, 0.8285, 0.7254], ["O", 0.6349, 0.2343, 0.604], ["O", 0.4724, 0.7431, 0.9504], ["O", 0.3899, 0.1523, 0.6805], ["O", 0.4074, 0.3802, 0.7212], ["O", 0.7621, 0.8039, 0.4703], ["Ta", 0.5451, 0.9234, 0.8605], ["O", 0.7037, 0.8651, 0.8742], ["O", 0.4616, 0.7769, 0.8503], ["O", 0.4451, 0.4832, 0.4617]]}, "structure_after_r2scan": {"lattice_angstrom": [[10.88, 0.0, 0.0], [0.0, 10.88, 0.0], [0.0, 0.0, 32.087]], "sites_fractional": [["Si", 0.018, 0.022, 0.4305], ["Si", 0.2359, 0.2164, 0.4264], ["Si", 0.9706, 0.4809, 0.4257], ["Si", 0.2794, 0.7743, 0.4226], ["Si", 0.4818, 0.9774, 0.4171], ["Si", 0.7639, 0.2764, 0.4243], ["Si", 0.5233, 0.5357, 0.4195], ["Si", 0.7299, 0.7354, 0.4257], ["Si", 0.1266, 0.3736, 0.3876], ["Si", 0.3719, 0.123, 0.3794], ["Si", 0.1219, 0.8776, 0.3858], ["Si", 0.3764, 0.6328, 0.3787], ["Si", 0.6245, 0.3806, 0.3814], ["Si", 0.8761, 0.1274, 0.3858], ["Si", 0.6302, 0.8729, 0.3799], ["Si", 0.8725, 0.6259, 0.383], ["Si", 0.0023, 0.2508, 0.3413], ["Si", 0.2451, 0.9962, 0.3389], ["Si", 0.0003, 0.7514, 0.341], ["Si", 0.2483, 0.4973, 0.3409], ["Si", 0.4998, 0.252, 0.3394], ["Si", 0.755, 0.0037, 0.3401], ["Si", 0.5035, 0.7523, 0.3369], ["Si", 0.7503, 0.503, 0.3385], ["Si", 0.125, 0.125, 0.2967], ["Si", 0.375, 0.375, 0.2967], ["Si", 0.125, 0.625, 0.2967], ["Si", 0.375, 0.875, 0.2967], ["Si", 0.625, 0.125, 0.2967], ["Si", 0.875, 0.375, 0.2967], ["Si", 0.625, 0.625, 0.2967], ["Si", 0.875, 0.875, 0.2967], ["Si", 0.0, 0.0, 0.2543], ["Si", 0.25, 0.25, 0.2543], ["Si", 0.0, 0.5, 0.2543], ["Si", 0.25, 0.75, 0.2543], ["Si", 0.5, 0.0, 0.2543], ["Si", 0.75, 0.25, 0.2543], ["Si", 0.5, 0.5, 0.2543], ["Si", 0.75, 0.75, 0.2543], ["Si", 0.125, 0.375, 0.2119], ["Si", 0.375, 0.125, 0.2119], ["Si", 0.125, 0.875, 0.2119], ["Si", 0.375, 0.625, 0.2119], ["Si", 0.625, 0.375, 0.2119], ["Si", 0.875, 0.125, 0.2119], ["Si", 0.625, 0.875, 0.2119], ["Si", 0.875, 0.625, 0.2119], ["Si", 0.0, 0.25, 0.1695], ["Si", 0.25, 0.0, 0.1695], ["Si", 0.0, 0.75, 0.1695], ["Si", 0.25, 0.5, 0.1695], ["Si", 0.5, 0.25, 0.1695], ["Si", 0.75, 0.0, 0.1695], ["Si", 0.5, 0.75, 0.1695], ["Si", 0.75, 0.5, 0.1695], ["Si", 0.125, 0.125, 0.1271], ["Si", 0.375, 0.375, 0.1271], ["Si", 0.125, 0.625, 0.1271], ["Si", 0.375, 0.875, 0.1271], ["Si", 0.625, 0.125, 0.1271], ["Si", 0.875, 0.375, 0.1271], ["Si", 0.625, 0.625, 0.1271], ["Si", 0.875, 0.875, 0.1271], ["Si", 0.9979, 0.9992, 0.0853], ["Si", 0.2502, 0.2513, 0.0829], ["Si", 0.0042, 0.4952, 0.0823], ["Si", 0.255, 0.7478, 0.0854], ["Si", 0.4973, 0.9978, 0.0855], ["Si", 0.7512, 0.2516, 0.0838], ["Si", 0.4994, 0.4985, 0.0845], ["Si", 0.7508, 0.7498, 0.0834], ["Si", 0.1307, 0.3736, 0.036], ["Si", 0.3731, 0.1184, 0.042], ["Si", 0.1254, 0.8712, 0.0455], ["Si", 0.378, 0.6239, 0.0415], ["Si", 0.6207, 0.3733, 0.0407], ["Si", 0.8744, 0.1229, 0.0416], ["Si", 0.6164, 0.8731, 0.0424], ["Si", 0.8797, 0.6243, 0.0401], ["Si", 0.0232, 0.2171, 0.9983], ["Si", 0.2289, 0.0072, 0.0018], ["Si", 0.0316, 0.7313, 0.9999], ["Si", 0.2418, 0.5254, 0.9957], ["Si", 0.5185, 0.2196, 0.001], ["Si", 0.7244, 0.0162, 0.0031], ["Si", 0.5191, 0.7264, 0.9972], ["Si", 0.7309, 0.5178, 0.0008], ["O", 0.3817, 0.8798, 0.4356], ["Ta", 0.8475, 0.8874, 0.5162], ["O", 0.7532, 0.1266, 0.785], ["O", 0.7694, 0.9433, 0.9626], ["O", 0.2294, 0.3821, 0.7675], ["O", 0.5787, 0.1109, 0.7345], ["O", 0.1333, 0.9518, 0.8137], ["O", 0.754, 0.0588, 0.525], ["O", 0.2268, 0.4394, 0.5126], ["O", 0.6284, 0.8643, 0.716], ["O", 0.7985, 0.6377, 0.7544], ["O", 0.6856, 0.0451, 0.664], ["O", 0.9539, 0.1896, 0.8285], ["La", 0.1229, 0.9082, 0.9099], ["O", 0.9453, 0.7963, 0.8654], ["Ta", 0.7995, 0.2782, 0.8187], ["O", 0.0232, 0.7541, 0.621], ["O", 0.6928, 0.2305, 0.4662], ["Ta", 0.4645, 0.6186, 0.645], ["O", 0.8994, 0.2773, 0.6235], ["O", 0.4224, 0.043, 0.8247], ["O", 0.0531, 0.5498, 0.7316], ["O", 0.8571, 0.9293, 0.7469], ["O", 0.3118, 0.5022, 0.9519], ["Ta", 0.1522, 0.5413, 0.7767], ["Ta", 0.2672, 0.2828, 0.7132], ["Ta", 0.6284, 0.8763, 0.6592], ["O", 0.3719, 0.4887, 0.8237], ["O", 0.6469, 0.6118, 0.8929], ["O", 0.4039, 0.2285, 0.7804], ["O", 0.1522, 0.346, 0.6797], ["La", 0.2897, 0.9845, 0.6849], ["La", 0.2218, 0.1591, 0.8174], ["O", 0.6299, 0.1636, 0.8495], ["La", 0.8187, 0.6687, 0.5943], ["O", 0.1312, 0.6259, 0.9868], ["O", 0.9571, 0.7634, 0.538], ["Ta", 0.502, 0.2155, 0.8993], ["O", 0.8434, 0.1734, 0.7056], ["La", 0.8591, 0.9501, 0.8235], ["O", 0.007, 0.5519, 0.4676], ["Ta", 0.4442, 0.4066, 0.7809], ["O", 0.4444, 0.6836, 0.6971], ["La", 0.7858, 0.7728, 0.9282], ["O", 0.5605, 0.5455, 0.7724], ["O", 0.8761, 0.5743, 0.6579], ["O", 0.9581, 0.9692, 0.4737], ["Ta", 0.7293, 0.4895, 0.7639], ["O", 0.4978, 0.0351, 0.9041], ["Ta", 0.7401, 0.4716, 0.895], ["O", 0.9552, 0.9815, 0.5664], ["Ta", 0.9723, 0.188, 0.8947], ["O", 0.7074, 0.422, 0.711], ["O", 0.9216, 0.0293, 0.8959], ["Ta", 0.1828, 0.8341, 0.7735], ["O", 0.3475, 0.6793, 0.6118], ["O", 0.1704, 0.6885, 0.886], ["O", 0.6079, 0.317, 0.7881], ["O", 0.9924, 0.7957, 0.9555], ["La", 0.8157, 0.1183, 0.6016], ["O", 0.6308, 0.127, 0.9876], ["O", 0.7255, 0.833, 0.5543], ["O", 0.2613, 0.9376, 0.9586], ["Ta", 0.5524, 0.1297, 0.7945], ["La", 0.428, 0.8566, 0.5664], ["O", 0.5286, 0.2781, 0.5267], ["La", 0.1304, 0.6322, 0.5139], ["O", 0.7938, 0.8333, 0.6472], ["O", 0.8623, 0.359, 0.7717], ["O", 0.7704, 0.4667, 0.954], ["O", 0.5034, 0.0306, 0.5429], ["O", 0.3248, 0.2497, 0.4672], ["Ta", 0.0831, 0.8791, 0.5882], ["O", 0.5491, 0.0313, 0.4593], ["O", 0.6435, 0.6373, 0.9878], ["Ta", 0.5752, 0.3903, 0.5763], ["O", 0.2146, 0.8315, 0.5537], ["Ta", 0.752, 0.0502, 0.726], ["O", 0.3706, 0.2524, 0.869], ["O", 0.9715, 0.2481, 0.9506], ["O", 0.7061, 0.4872, 0.5678], ["O", 0.4583, 0.2525, 0.9551], ["O", 0.1647, 0.9737, 0.6276], ["La", 0.9306, 0.7321, 0.6986], ["O", 0.6245, 0.6326, 0.4388], ["O", 0.5976, 0.7136, 0.6257], ["O", 0.8365, 0.3067, 0.8797], ["O", 0.8693, 0.375, 0.4386], ["La", 0.4972, 0.7583, 0.7663], ["O", 0.9037, 0.5654, 0.8906], ["La", 0.4112, 0.6027, 0.9009], ["O", 0.5959, 0.3677, 0.8957], ["O", 0.4361, 0.4707, 0.5528], ["O", 0.1359, 0.1492, 0.8854], ["O", 0.4693, 0.9229, 0.6375], ["O", 0.0724, 0.4934, 0.827], ["Ta", 0.379, 0.3857, 0.5015], ["O", 0.5142, 0.4499, 0.6327], ["O", 0.1289, 0.1207, 0.4427], ["O", 0.7491, 0.4554, 0.8291], ["Ta", 0.0292, 0.6435, 0.859], ["O", 0.2748, 0.6695, 0.7713], ["O", 0.3368, 0.8984, 0.7553], ["Ta", 0.6042, 0.1208, 0.5047], ["O", 0.1228, 0.1081, 0.9871], ["O", 0.2003, 0.1389, 0.7361], ["La", 0.9326, 0.3796, 0.6818], ["O", 0.0649, 0.7088, 0.7995], ["O", 0.6079, 0.9462, 0.7999], ["La", 0.5745, 0.2711, 0.6773], ["O", 0.2462, 0.7115, 0.4664], ["O", 0.1138, 0.8561, 0.7223], ["O", 0.6258, 0.2458, 0.6059], ["O", 0.4731, 0.7477, 0.9496], ["O", 0.3718, 0.1886, 0.6773], ["O", 0.4163, 0.4002, 0.7203], ["O", 0.7759, 0.8013, 0.4694], ["Ta", 0.5368, 0.9301, 0.8585], ["O", 0.7005, 0.8838, 0.8707], ["O", 0.45, 0.7872, 0.8499], ["O", 0.4518, 0.4837, 0.4617]]}, "definitions": "The barrier for holes is the channel's valence edge less the insulator's, and that for electrons is the insulator's conduction edge less the channel's. By our own rule, the glass's valence edge passes over one filled level for every 20 anions, which in oxides usually puts it 0.2 to 0.7 eV under the highest, and with nitrogen can put it further. Its conduction edge passes over up to as many empty levels that are spread over fewer than ten atoms.", "run_times": ["r²SCAN and HSE06 on the channel's crystal in our DFT code (8 atoms): 26 s on 16 vCPUs (Intel Xeon).", "melt, quench and vibrations of the glass with PET-MAD, 6 runs (93 atoms): 1,301 to 1,402 s each on 4 vCPUs (AMD EPYC).", "r²SCAN relaxation of the glass in our DFT code, 6 runs (93 atoms): 274 to 782 s each on 16 vCPUs (AMD EPYC, Intel Xeon).", "levels of the glass in our DFT code, once with HSE06 and twice with dielectric-dependent PBE0, 6 runs (93 atoms): 253 to 1,895 s each on 16 vCPUs (AMD EPYC, Intel Xeon).", "melt and quench of the insulator on the channel with PET-MAD, 10 runs (209 atoms): 446 to 1,319 s each on 16 vCPUs (AMD EPYC, Intel Xeon).", "r²SCAN relaxation of the stack in our DFT code, 10 runs (209 atoms): 156 to 554 s each on 16 vCPUs (AMD EPYC, Intel Xeon)."]}